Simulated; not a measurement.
{"formula": "Tl9GdSe6", "space_group": "I4/m", "property": "magnetic ground state among collinear orders", "method": {"name": "r²SCAN+rVV10", "program": "dft", "known_error": "On compounds whose moments are Gd's in our tests, it told rightly whether a magnet has a net moment or is an antiferromagnet in 74 of 88, and gave a net moment to 14 of the 68 antiferromagnets. Its competing phases and elements may have used any of our builds. Put on one zero, their energies agreed within 0.13 meV per atom in nine of ten, but about one magnetic run in fifty ended in another state."}, "notes": ["The moments are spins alone, and a site's is that within a sphere whose radius is about 0.4 of its atom's shortest bond.", "The values with spin–orbit coupling rest on a further run, with no atom moved and the spins started along c. All the others leave it out.", "Without spin–orbit coupling, a narrow gap in r²SCAN+rVV10 of a compound of Sb, Te, Hg or Tl can be too wide as well as too narrow.", "With spin–orbit coupling a gap in r²SCAN+rVV10 is usually too narrow, so it needn't be nearer the real one than the gap without."], "caution": "Some of these results are doubtful; see the notes after them.", "structure": {"cell": {"a": 8.461, "c": 12.811}, "sites": [["Tl", "2a", 0, 0, 0], ["Tl", "16i", 0.1469, 0.3476, 0.3436], ["Gd", "2b", 0, 0, 0.5], ["Se", "4e", 0, 0, 0.2741], ["Se", "8h", 0.1823, 0.3548, 0]], "relaxed_in": "r²SCAN+rVV10", "starting_structure": "a calculated one, made by putting other elements into a structure from the Materials Project or the Crystallography Open Database and relaxing it with the learned potential PET-OMat"}, "values": {"magnetic_order": "ferromagnetic", "kind_of_order_is_decided_in_this_method": false, "net_moment_μB_per_formula_unit": 7.0, "magnetisation_T": 0.18, "site_moments_μB": {"Gd": 6.99}, "with_spin_orbit": {"sizes_of_spin_moments_μB": {"Gd": 6.96}, "net_spin_moment_μB_per_formula_unit": 6.98}, "without_it_on_the_same_k_points": {"sizes_of_spin_moments_μB": {"Gd": 6.99}, "net_spin_moment_μB_per_formula_unit": 7.0}, "list_of_orders": [{"order": "spins opposed in half of the Gd–Gd pairs at 8.46 Å and half at 8.77 Å", "energy_meV_per_magnetic_atom": -0.1}, {"order": "spins opposed in none of the Gd–Gd pairs at 8.46 Å and all at 8.77 Å", "energy_meV_per_magnetic_atom": -0.1}, {"order": "parallel spins", "energy_meV_per_magnetic_atom": 0}, {"order": "spins opposed in all of the Gd–Gd pairs at 8.46 Å and half at 8.77 Å", "energy_meV_per_magnetic_atom": 0.1}]}, "ground_state": {"method": "r²SCAN+rVV10", "program": "dft", "energy_above_hull_meV_per_atom": 11}, "notes_on_the_results": {"notes": ["By their coarse meshes of k-points, the list's energies can be several meV off.", "The magnetic order is undecided, since the lowest states are too close to rank with confidence. One of them has opposed spins and no net moment, and the values are for another. The spins lie 8.5 Å or more apart and hardly couple, so they would be paramagnetic at all but the lowest temperatures.", "No state is clearly lower than this one, of those found from four collinear starts. The list's distances and energies, per Gd, are from rougher runs with fewer k-points, on the structure relaxed from parallel spins. With the full k-points, and relaxed only where that promised a gain, the best other state lies 0.1 meV per Gd lower. That is so slight that parallel spins are shown by convention."]}}